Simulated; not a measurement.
{"film": "W", "face": "W(110)", "precursor": "W((CH3)3CN)2(N(CH3)2)2", "co_reactants": ["AlH3(N(CH3)3)"], "about": "A calculated cycle of thermal atomic layer deposition (ALD), in growth on one face of the film itself, so it says nothing of nucleation on another material. Its values are calculated, and use a measurement only where they say so. The precursor and the process may never have been tried, and volatility wasn't calculated. * marks an adsorbed species, (g) a gas and (s) a solid. Formulas show which atoms are joined, and no multiple bonds.", "caveat": "In rev-vdW-DF2's tests of this slab with Cl, CO and an adatom, a finer k-mesh than the energies' moved an energy of adsorption by up to 0.04 eV (2.1%), a wider cell (where the site was the same) by 0.010 eV (0.5%), and more held layers by 0.02 eV (0.8%), where the percentages are of those energies' mean size.", "series": ["Thermal ALD on W(110) with AlH3(N(CH3)3), in which the metal's precursor changes", "Thermal ALD on W(110) from W((CH3)3CN)2(N(CH3)2)2, in which the co-reactant changes", "Thermal ALD from W((CH3)3CN)2(N(CH3)2)2 and AlH3(N(CH3)3), in which the film or its face changes"], "conditions": "W((CH3)3CN)2(N(CH3)2)2 at 10 Pa for 2 s, then AlH3(N(CH3)3) at 100 Pa for 10 s, each followed by 5 s in vacuum.", "method": {"slab": "The slab was cut from the crystal at rev-vdW-DF2's lattice (a = 3.172 Å), and is 6.7 Å thick, with its lowest 50% of atoms held.", "dft": "Plane-wave PAW DFT in our DFT code. Each adsorbed fragment and each step was calculated alone on a slab about 11 to 14 Å wide. Learned potentials proposed poses and paths, and rev-vdW-DF2 gave the structures and the adsorbates' harmonic vibrations. r²SCAN+rVV10, optB88-vdW and RPBE are single points on those. optB88-vdW is close kin to rev-vdW-DF2, so their agreement shows little. RPBE has no dispersion, and can leave a molecule unbound on those structures, which acts as a false barrier to its landing, so its kinetics means little for bulky precursors.", "network": "The steps were listed by rule: the loss of each ligand, the scissions of small fragments, chosen transfers of H and of ligands, and the ways to volatile products. A step outside that list may be faster. A metal complex or silane that any of our cycles doses is taken only in the pose in which it lands, even where a step makes it on the face. Some have a form that is lower by 0.2 to about 2 eV, so such a step can be far too slow. A larger ligand breaks down only by the one or two routes that a rough search with the learned potential PET-MAD found easiest, and takes H in one order. That choice matters: for one Ru precursor, adding other cycles' carbon fragments cut the growth 7 to 600 times, and the precursor's own deposition thousands of times. The co-reactant by itself runs on all this cycle's steps, which depend on the precursor's ligands, so its own deposit, and whether growth counts as self-limited, can differ greatly between cycles on one face.", "rates": "Harmonic transition-state theory, on the adsorbates' own modes less a saddle's lowest, with those under 50 cm⁻¹ raised to that, and ideal gases with their full entropy. There's no tunnelling, and equivalent paths count once. Diffusion and a molecule's landing in its adsorbed state are assumed to have no barrier. An atom joins or leaves a solid, with no barrier, as a bare adatom. On a flat face a lone one usually lies well above the solid, so the last ligand may leave more easily at a real step or island. A metal atom can also do so with one of the face's O, as at a kink, and in a further run with one halogen. Either can give etching, which may or may not be real. Where DFT's layers of a compound film's own elements, or of Al or Zn, gather into islands, atoms also pass straight between those and the solids, which can speed etching as well as growth, though a step's values are a lone adatom's. Other atoms first have to leave theirs.", "simulation": "Our own mean-field rate equations, with 15 sites a nm² and nothing fitted to measurements, ran from the clean face for up to 100 cycles. Residues can go on building up for thousands, so even a growth that isn't marked as still changing may later fall, or stop. By-products never return, one with a metal, Si or B but no C or H leaves no faster than its vapour pressure in that functional allows (where it isn't also a reactant, and the calculated solids and 100 Pa of O2 can make it up; RPBE's is often many powers of ten above the others', and can give false etching), and the face keeps its structure. In a cycle, residues stay on top and block the face, and a solid that their chemical potentials favour is only noted. The precursor was also run by itself, on the steps that all its cycles on this face share, and once more with its metal's carbides, nitrides, oxides and phosphides free to grow and one atomic layer of the film within reach. Any carbon of its own can also become graphite, with no barrier, in a third such run, and in no other. In those three its own O, and its N except on a nitride, are crowded as its other fragments are. No other solid has a surface of its own, so the model can miss the growth of an oxide that ends a real window. The cycles ended sooner only where they repeated exactly, or were very slow to integrate. Any others are marked as still changing if their deposit varied by over 5% plus 0.005 atoms a nm² in the last 30, unless they swing. A swing's mean can depend on the time steps. Bare foreign adatoms that are under 1e-20 a site name no solid, unless the face also holds islands of them, or bare carbon chains.", "crowding": "A fragment's binding weakens as in DFT's layers of it, or of one with the same two or more atoms other than H, and steeply beyond the densest, which a small cell can make too sharp for a large ligand. Any other, and NH3, is raised by the layer's spreading pressure times its van der Waals footprint, and if it's volatile by at most its binding. Any attraction in DFT's layers is left out, unless single atoms gather into islands. A gas with a calculated vapour pressure counts as volatile above 1e-4 Pa, a sharp switch that can itself start or stop the growth. Only this cycle's own layers lend their curves, so another cycle on this face may crowd the same fragment differently. A molecule that may lie on top of the layer takes almost no room, so one that evaporates slowly can pile up past a layer. A metal complex's saddle is raised as its reactants are, and any other by the mean of its two sides. There are no hydrogen bonds between unlike species, so NH3 and H2O are hindered too much. In 5678 of our rev-vdW-DF2 calculations of a fragment or a saddle in a layer of another, made after this rule was chosen, the mean rise was 0.52 eV, and 0.80 eV by this rule, whose mean error was 0.50 eV (77% of the rises' mean size). 40% of those layers were of O, CO, Cl or F, and 75% on pure metals. A full layer can jam, since a step's products need their whole size in it, which can give a false lack of growth. Growth can be very sensitive to those sizes: making one residue 7% smaller cut one cycle's a hundredfold, and giving fragments that differ only in H their own sizes, in place of one, moved some onsets by over 200 K, in several functionals alike. The model also assumes that H crowds only H, that bare metal atoms crowd only each other, that a co-reactant's own O, N, halogen, Si, B, Al or Zn species crowd only each other (but for O beside a halide or oxide precursor), and that all the rest crowd each other. In DFT's layers those groups do crowd each other. The assumption stands in for a real layer's defects and for reactions on top of it, so the groups' amounts can add up to more than a real face holds. One further run has a single group. Where a layer was calculated in two cells, and its lone fragment binds more strongly in the wider one than in the narrower, that gain is left out, as is any smaller repulsion. Once off its Al, the alane's amine is crowded with the precursor's residues, on its own layer's curve, but is raised by at most its binding."}, "checks_against_measurements": ["This model missed our pass mark against published processes (70% of each outcome right, and temperatures within 50 K, better than guessing their median and 75% in order). So did an earlier version, whose cases guided its changes. It ran at its own doses, on flat faces, and is fitted to no case, but wasn't built blind to any. Growth counted, self-limited or not, at any temperature that the paper tried, unless one foreign solid stayed favoured. The figures are rev-vdW-DF2's. Its new cases are too few for a pass. Of 6 processes that grew the metal, it grew it in 3, but all of those are just old cases with one more dose. In 6 that grew an oxide or a nitride, it grew no metal, but nothing else either. For 7 precursors, its temperatures of decomposition were a mean 219 K from the published ones (42% of the absolute temperature; +162 K with its sign), or 120 K (23%; +40 K) if their carbon can become graphite, against 85 K for guessing their median. Many of the published ones are only upper bounds, and one is disputed. On the old cases, which are no test of the changes, it grew the metal in 19 of the 24 that did (RPBE in 4, and rev-vdW-DF2 in 2 if every adsorbate crowds every other), and wrongly in 3 of the 11 that didn't. It was off by 78 K (16%; +58 K) in 18 lowest reported temperatures of growth, against 47 K for guessing, and by 267 K (50%; +255 K) in 8 of decomposition, or 126 K (24%; +37 K) with graphite, against 86 K. Temperatures outside 50 to 650 °C count as those ends, and without graphite 9 of the 15 precursors didn't decompose below 650 °C. Most of the processes that grew the metal burn the ligands of Ru, Rh or Ir, and none confirms the model's growth from a chloride, or of a silicide or an aluminide.", "The model also missed our pass mark on published processes for Co, Cu, Ni, Pt, W and four nitrides, with no silicide or aluminide among them. They were listed beforehand, but the model was then changed after runs on closely related cycles, and a few weren't calculated. In rev-vdW-DF2 it grew the metal in 13 of 15 that did (7 if every adsorbate crowds every other, and 4 in RPBE), though two of those were only a Cu precursor's own decomposition. The count stayed at 13 until more of nitrogen's steps were added, which made it 14, but that came after these results had been seen, so the gain is no test. It grew the metal in just 2 of 12 more that had been set aside as poorer tests. It grew a conducting nitride in 2 of 10 that did, and only from 450 °C. Of 28 that gave an oxide, another nitride or nothing, it wrongly grew the conductor in 11 (4 with that crowding), and nothing in 14. With O₂ or O₃ as the only co-reactant, all 12 processes of Co, Cu, Ni and W really gave oxides, but it gave the metal in 7. It was off by a mean 122 K (23% of the absolute temperature; +89 K with its sign) in 11 lowest reported temperatures of growth, most of all on the nitrides, against 79 K for guessing their median. In 11 temperatures of decomposition, many only bounds and none on Cu or Ni, it was off by 264 K (51%; +264 K), or 135 K (26%; +84 K) with graphite, against 66 K. Those figures count as 650 °C the 2 that didn't grow below that, and the 7 that didn't decompose (1 with graphite).", "Against the tabulated enthalpies of 26 whole reactions of 12 precursors (halides, carbonyls and RuO₄), for each molecule of precursor, the mean absolute error was 1.57 eV (47% of the mean size) in rev-vdW-DF2, 1.59 (47%) in r²SCAN+rVV10, 1.94 (57%) in optB88-vdW and 1.76 (52%) in RPBE. Every one was too far uphill in every method, so the methods' spread doesn't show this error. VASP repeated three of them in all but RPBE, and was a further 0.05 to 0.36 eV uphill (2% to 13% of the error). In rev-vdW-DF2, 93 differences between them of over 0.3 eV (5.1 on average) were 15% off, and 95% had the right sign. So rev-vdW-DF2 missed our pass mark (0.5 eV and 15%). For 3 that burn two precursors' ligands, the mean absolute error was 5.53 eV (8.9% of the mean size) in rev-vdW-DF2, 4.46 (7.1%) in r²SCAN+rVV10, 5.67 (9.1%) in optB88-vdW and 4.88 (7.8%) in RPBE. So rev-vdW-DF2 missed our pass mark (the same).", "Against 15 barriers of small molecules on Ru, Rh, Ir and NiAl, derived from measurements (three are those of functionals that match molecular beams, one of them RPBE), the mean absolute error was 0.41 eV (46% of the mean size) in rev-vdW-DF2, 0.50 (55%) in r²SCAN+rVV10, 0.35 (39%) in optB88-vdW and 0.16 (18%) in RPBE. On average rev-vdW-DF2 put the 7 from the gas 0.56 eV (77%) too low, the 5 splittings on the surface 0.29 eV (31%) too low and the 3 recombinations 0.28 eV (22%) too high. In rev-vdW-DF2, 29 differences between them of over 0.2 eV (0.87 on average) were 58% off, and 86% had the right sign. So rev-vdW-DF2 missed our pass mark (0.2 eV and 25%, with differences under 50% off and 85% right in sign). RPBE met it. Trends between faces are barely tested. No measured case had a halogen, a precursor or a large ligand, or was on Mo or a silicide.", "Against 9 binding energies of H, O and small molecules on Ru, Rh and Ir, derived from measurements, the mean absolute error was 0.33 eV (29% of the mean size) in rev-vdW-DF2, 0.49 (43%) in r²SCAN+rVV10, 0.33 (29%) in optB88-vdW and 0.29 (25%) in RPBE. In rev-vdW-DF2, all of them were too strong. RPBE's error is mostly that of NH₃ and two alkanes, which it binds too weakly or not at all. In rev-vdW-DF2, 7 differences between them of over 0.2 eV (0.61 on average) were 25% off, and 100% had the right sign. So rev-vdW-DF2 missed our pass mark (0.2 eV and 25%, with differences under 50% off and 85% right in sign). Trends between faces are barely tested. No measured case had a halogen, a precursor or a large ligand, or was on Mo or a compound."], "this_network": {"fragments": 97, "steps": {"with a saddle": 136, "with no saddle on their lowest proposed path": 3, "with an estimated top": 2}, "layers": 15}, "how_steps_are_given": "Each functional's list is the reaction energy and the barrier (electronic, in eV), and log10 of the rate constant per second at 200, 300 and 400 °C. All are for the bare face, and count from reactants that lie apart, so crowding changes them. A rate is the constant times each reactant's coverage, and a landing's is for one site at its dose's pressure. The bonds and the prefactor are rev-vdW-DF2's, and the prefactor goes with the electronic barrier at 300 °C. The lists of fastest steps rank only scissions, chosen transfers and desorption, and not additions or most other reverse steps, which may be faster.", "cycle": {"simulation": "rev-vdW-DF2's at 400 °C", "outcome": "the cycles deposit an excess of the co-reactant's metal, with solid AlN favoured; the co-reactant by itself, from the clean face, goes on depositing its own metal", "route": "A closed route for one unit of film, which doesn't run at any useful rate. It's pieced together from the commonest steps in any of that simulation's cycles, with a preference for taking up a co-reactant and for ordinary by-products.", "net": {"reaction": "W((CH3)3CN)2(N(CH3)2)2(g) + 2 AlH3(N(CH3)3)(g) → W(s) + 2 AlH3(g) + 6 CH3NCH2(g) + 3 C2H6(g)", "electronic energy, and free energy at 200, 300 and 400 °C with each gas at 1 bar, in eV": {"rev-vdW-DF2": [8.23, 1.27, -0.01, -1.28], "r²SCAN+rVV10": [8.99, 2.02, 0.74, -0.53], "optB88-vdW": [8.39, 1.43, 0.15, -1.12], "RPBE": [5.63, -1.33, -2.61, -3.88]}, "agreement": "The functionals disagree on the sign at 300 °C, where they differ by up to 3.35 eV, or 382% of its mean size.", "by_other_methods": {"about": "Enthalpy at 298 K, partly from measurement. The gases and the solid's free atoms are in each method, in Gaussians, with rev-vdW-DF2's vibrations. The atoms condense by their elements' measured enthalpies of sublimation (CRC Handbook, 2000), and a compound forms from its elements in rev-vdW-DF2. It has no spin–orbit coupling, whose lowering of a heavy atom would put deposition further downhill. No rate or simulation uses it. Against the tabulated enthalpies of 12 reductions of gaseous halides and oxides by H₂, the mean absolute error was 0.46 eV (20% of the mean size) in ωB97M-V, 0.55 (23%) in ωB97M(2) and 0.35 (15%) in CCSD(T). So ωB97M-V missed our pass mark (0.5 eV and 15%). On the 26 reactions by which the slabs' methods were checked, the mean absolute error was 0.72 eV (21% of the mean size) in ωB97M-V, 0.85 (25%) in ωB97M(2) and 0.32 (9.4%) in CCSD(T). On the 3 that burn ligands, the mean absolute error was 1.68 eV (2.7% of the mean size) in ωB97M-V, 1.68 (2.7%) in ωB97M(2) and 0.32 (2.1%) in CCSD(T) (on the 1 that gave a value). No scored case had Rh or Ir.", "enthalpy_at_25_°C_eV": {"ωB97M-V": 7.1, "ωB97M(2)": 8.24}}}, "doses": [{"dose": "W((CH3)3CN)2(N(CH3)2)2", "sum": "W((CH3)3CN)2(N(CH3)2)2(g) + 2 N* → W(s) + 6 CH3NCH2(g)", "steps": [{"step": "W((CH3)3CN)2(N(CH3)2)2(g) → W((CH3)3CN)2(N(CH3)2)2*", "rev-vdW-DF2": [-4.58, 0.0, 3.6, 3.6, 3.5], "r²SCAN+rVV10": [-5.2, 0.0, 3.6, 3.6, 3.5], "optB88-vdW": [-4.61, 0.0, 3.6, 3.6, 3.5], "RPBE": [-0.61, 0.0, -0.2, -1.4, -2.1]}, {"step": "W((CH3)3CN)2(N(CH3)2)2* → W((CH3)3CN)2(N(CH3)2)* + N(CH3)2*", "rev-vdW-DF2": [-0.97, 0.19, 12.0, 12.3, 12.5], "r²SCAN+rVV10": [-1.11, 0.18, 12.1, 12.4, 12.6], "optB88-vdW": [-0.86, 0.2, 11.9, 12.2, 12.5], "RPBE": [-1.41, 0.0, 13.0, 13.1, 13.1], "bonds_at_the_saddle": "W–N 3.57 Å", "log10_prefactor": 14.0}, {"step": "W((CH3)3CN)2(N(CH3)2)* → W((CH3)3CN)2* + N(CH3)2*", "rev-vdW-DF2": [-0.44, 0.96, 2.8, 4.5, 5.7], "r²SCAN+rVV10": [-0.4, 1.01, 2.3, 4.1, 5.3], "optB88-vdW": [-0.46, 1.0, 2.4, 4.1, 5.4], "RPBE": [-0.55, 1.39, -1.8, 0.7, 2.5], "bonds_at_the_saddle": "W–N 2.59 Å", "log10_prefactor": 12.9}, {"step": "W((CH3)3CN)2* → W(CH3C(CH2)(CH3)N)((CH3)3CN)* + H*", "rev-vdW-DF2": [-0.76, 0.68, 6.2, 7.1, 7.8], "r²SCAN+rVV10": [-1.08, 0.5, 8.2, 8.8, 9.2], "optB88-vdW": [-0.46, 0.98, 3.1, 4.5, 5.6], "RPBE": [0.06, 1.5, -2.4, 0.0, 1.7], "bonds_at_the_saddle": "C–H 1.41 Å", "log10_prefactor": 13.2}, {"step": "W(CH3C(CH2)(CH3)N)((CH3)3CN)* → W((CH3)3CN)* + CH3C(CH2)(CH3)N*", "rev-vdW-DF2": [-0.15, 0.86, 5.2, 6.9, 8.0], "r²SCAN+rVV10": [-0.23, 1.01, 3.6, 5.5, 6.9], "optB88-vdW": [-0.17, 0.74, 6.5, 7.9, 8.9], "RPBE": [-0.37, 0.4, 10.2, 10.9, 11.5], "bonds_at_the_saddle": "W–C 3.19 Å", "log10_prefactor": 14.5}, {"step": "W((CH3)3CN)* → W(CH3C(CH2)(CH3)N)* + H*", "rev-vdW-DF2": [-0.2, 0.68, 6.5, 7.6, 8.3], "r²SCAN+rVV10": [-0.3, 0.7, 6.3, 7.4, 8.2], "optB88-vdW": [-0.15, 0.75, 5.8, 7.0, 7.8], "RPBE": [-0.17, 0.72, 6.1, 7.2, 8.0], "bonds_at_the_saddle": "C–H 1.49 Å", "log10_prefactor": 13.5}, {"step": "W(CH3C(CH2)(CH3)N)* → W* + CH3C(CH2)(CH3)N*", "rev-vdW-DF2": [-0.29, 0.15, 11.0, 11.3, 11.5], "r²SCAN+rVV10": [-0.36, 0.14, 11.1, 11.4, 11.6], "optB88-vdW": [-0.22, 0.16, 10.8, 11.1, 11.4], "RPBE": [-0.25, 0.21, 10.4, 10.8, 11.0], "bonds_at_the_saddle": "W–C 2.58 Å", "log10_prefactor": 12.6}, {"step": "CH3C(CH2)(CH3)N* → CH3C(CH3)N* + CH2*", "times": "2", "rev-vdW-DF2": [-0.38, 0.55, 8.2, 9.2, 9.8], "r²SCAN+rVV10": [-0.45, 0.53, 8.4, 9.3, 9.9], "optB88-vdW": [-0.34, 0.59, 7.8, 8.8, 9.5], "RPBE": [-0.37, 0.59, 7.7, 8.7, 9.5], "bonds_at_the_saddle": "C–C 2.09 Å", "log10_prefactor": 14.0}, {"step": "CH3C(CH3)N* → CH3C(CH2)N* + H*", "times": "2", "rev-vdW-DF2": [-0.7, 0.57, 8.0, 8.9, 9.5], "r²SCAN+rVV10": [-0.9, 0.59, 7.8, 8.7, 9.3], "optB88-vdW": [-0.58, 0.65, 7.2, 8.2, 8.9], "RPBE": [-0.59, 0.64, 7.3, 8.3, 9.0], "bonds_at_the_saddle": "C–H 1.54 Å", "log10_prefactor": 13.9}, {"step": "CH3C(CH2)N* → CH3C(CH)N* + H*", "times": "2", "rev-vdW-DF2": [-0.54, 0.35, 10.4, 10.9, 11.2], "r²SCAN+rVV10": [-0.64, 0.35, 10.4, 10.9, 11.3], "optB88-vdW": [-0.54, 0.39, 10.0, 10.6, 11.0], "RPBE": [-0.55, 0.37, 10.2, 10.7, 11.1], "bonds_at_the_saddle": "C–H 1.53 Å", "log10_prefactor": 14.0}, {"step": "CH3C(CH)N* → CH3CN* + CH*", "times": "2", "rev-vdW-DF2": [-0.93, 0.64, 7.1, 8.2, 8.9], "r²SCAN+rVV10": [-1.23, 0.55, 8.1, 9.0, 9.6], "optB88-vdW": [-0.84, 0.73, 6.1, 7.3, 8.2], "RPBE": [-0.96, 0.71, 6.3, 7.6, 8.4], "bonds_at_the_saddle": "C–C 1.91 Å", "log10_prefactor": 13.8}, {"step": "N(CH3)2* → CH3NCH2* + H*", "times": "2", "rev-vdW-DF2": [-0.93, 0.49, 8.7, 9.4, 9.9], "r²SCAN+rVV10": [-1.16, 0.49, 8.6, 9.3, 9.8], "optB88-vdW": [-0.8, 0.57, 7.8, 8.7, 9.3], "RPBE": [-0.86, 0.54, 8.1, 8.9, 9.5], "bonds_at_the_saddle": "C–H 1.47 Å", "log10_prefactor": 13.7}, {"step": "CH3CN* → CH2CN* + H*", "times": "2", "rev-vdW-DF2": [0.31, 0.92, 4.6, 6.1, 7.1], "r²SCAN+rVV10": [0.25, 0.96, 4.1, 5.7, 6.8], "optB88-vdW": [0.38, 1.0, 3.7, 5.4, 6.5], "RPBE": [0.41, 1.05, 3.2, 4.9, 6.1], "bonds_at_the_saddle": "C–H 1.59 Å", "log10_prefactor": 14.1}, {"step": "CH2CN* → CHCN* + H*", "times": "2", "rev-vdW-DF2": [-0.27, 0.78, 6.0, 7.2, 8.1], "r²SCAN+rVV10": [-0.45, 0.71, 6.8, 7.9, 8.6], "optB88-vdW": [-0.16, 0.89, 4.8, 6.2, 7.2], "RPBE": [-0.13, 0.92, 4.5, 6.0, 7.0], "bonds_at_the_saddle": "C–H 1.43 Å", "log10_prefactor": 14.1}, {"step": "CHCN* → CN* + CH*", "times": "2", "rev-vdW-DF2": [-1.27, 0.35, 9.8, 10.4, 10.8], "r²SCAN+rVV10": [-1.48, 0.36, 9.7, 10.3, 10.8], "optB88-vdW": [-1.31, 0.33, 10.0, 10.6, 11.0], "RPBE": [-1.34, 0.35, 9.8, 10.4, 10.8], "bonds_at_the_saddle": "C–C 1.94 Å", "log10_prefactor": 13.5}, {"step": "CH2* → CH* + H*", "times": "2", "rev-vdW-DF2": [-0.88, 0.18, 11.9, 12.1, 12.2], "r²SCAN+rVV10": [-1.08, 0.09, 12.8, 12.9, 12.9], "optB88-vdW": [-0.86, 0.22, 11.4, 11.7, 11.9], "RPBE": [-0.92, 0.15, 12.2, 12.3, 12.5], "bonds_at_the_saddle": "C–H 1.46 Å", "log10_prefactor": 13.7}, {"step": "CH* → C* + H*", "times": "2", "rev-vdW-DF2": [0.11, 1.28, 0.6, 2.8, 4.4], "r²SCAN+rVV10": [0.01, 1.27, 0.7, 2.9, 4.4], "optB88-vdW": [0.17, 1.33, 0.1, 2.3, 4.0], "RPBE": [0.25, 1.32, 0.2, 2.5, 4.1], "bonds_at_the_saddle": "C–H 1.58 Å", "log10_prefactor": 14.1}, {"step": "C* + N* → CN*", "times": "2", "rev-vdW-DF2": [0.63, 2.13, -9.4, -5.5, -2.7], "r²SCAN+rVV10": [0.75, 2.32, -11.5, -7.2, -4.2], "optB88-vdW": [0.63, 2.11, -9.2, -5.3, -2.6], "RPBE": [0.54, 2.02, -8.2, -4.5, -1.9], "bonds_at_the_saddle": "C–N 1.85 Å", "log10_prefactor": 13.3}, {"step": "CN* + H* → HCN*", "times": "4", "rev-vdW-DF2": [0.06, 1.25, 0.4, 2.7, 4.3], "r²SCAN+rVV10": [0.16, 1.4, -1.2, 1.3, 3.2], "optB88-vdW": [0.03, 1.25, 0.4, 2.7, 4.3], "RPBE": [0.04, 1.28, 0.0, 2.4, 4.1], "bonds_at_the_saddle": "C–H 1.61 Å", "log10_prefactor": 13.6}, {"step": "HCN* + H* → CH2N*", "times": "4", "rev-vdW-DF2": [0.84, 1.22, 0.2, 2.5, 4.1], "r²SCAN+rVV10": [1.12, 1.39, -1.6, 1.0, 2.8], "optB88-vdW": [0.72, 1.21, 0.4, 2.6, 4.2], "RPBE": [0.79, 1.24, 0.0, 2.3, 3.9], "bonds_at_the_saddle": "C–H 1.45 Å", "log10_prefactor": 13.2}, {"step": "CH2N* + H* → CH3N*", "times": "4", "rev-vdW-DF2": [0.19, 0.71, 5.4, 6.8, 7.7], "r²SCAN+rVV10": [0.3, 0.79, 4.6, 6.1, 7.1], "optB88-vdW": [0.13, 0.73, 5.2, 6.6, 7.6], "RPBE": [0.11, 0.73, 5.2, 6.6, 7.6], "bonds_at_the_saddle": "C–H 1.56 Å", "log10_prefactor": 13.0}, {"step": "CH3N* + CH* → CH3NCH*", "times": "4", "rev-vdW-DF2": [1.26, 1.85, -7.1, -3.7, -1.3], "r²SCAN+rVV10": [1.36, 2.04, -9.2, -5.4, -2.7], "optB88-vdW": [1.29, 1.82, -6.9, -3.5, -1.1], "RPBE": [1.3, 1.87, -7.4, -3.9, -1.4], "bonds_at_the_saddle": "C–N 2.00 Å", "log10_prefactor": 12.6}, {"step": "CH3NCH* + H* → CH3NCH2*", "times": "4", "rev-vdW-DF2": [0.7, 0.97, 2.6, 4.4, 5.7], "r²SCAN+rVV10": [0.89, 1.18, 0.4, 2.6, 4.2], "optB88-vdW": [0.64, 0.94, 2.9, 4.7, 5.9], "RPBE": [0.67, 0.97, 2.6, 4.5, 5.7], "bonds_at_the_saddle": "C–H 1.63 Å", "log10_prefactor": 13.0}, {"step": "CH3NCH2* → CH3NCH2(g)", "times": "6", "rev-vdW-DF2": [2.82, 2.82, -11.9, -6.8, -3.1], "r²SCAN+rVV10": [3.19, 3.19, -15.8, -9.9, -5.9], "optB88-vdW": [2.71, 2.71, -10.7, -5.8, -2.3], "RPBE": [1.78, 1.78, -0.8, 2.4, 4.7], "log10_prefactor": 18.1}, {"step": "W* → W(s)", "reaction_energy_eV": {"rev-vdW-DF2": -1.3, "r²SCAN+rVV10": -1.36, "optB88-vdW": -1.22, "RPBE": -1.2}}]}, {"dose": "AlH3(N(CH3)3)", "sum": "2 AlH3(N(CH3)3)(g) → 2 AlH3(g) + 3 C2H6(g) + 2 N*", "steps": [{"step": "AlH3(N(CH3)3)(g) → AlH3(N(CH3)3)*", "times": "2", "rev-vdW-DF2": [-3.84, 0.0, 4.9, 4.9, 4.9], "r²SCAN+rVV10": [-4.42, 0.0, 4.9, 4.9, 4.9], "optB88-vdW": [-3.68, 0.0, 4.9, 4.9, 4.9], "RPBE": [-2.93, 0.0, 4.9, 4.9, 4.9]}, {"step": "AlH3(N(CH3)3)* → AlH2(N(CH3)3)* + H*, with no saddle by assumption", "times": "2", "note": "Many starts of AlH3(N(CH3)3)* fell apart as they relaxed on the learned potential PET-MAD, so the simulation lets it split and rejoin with no saddle, beside any path that has one. DFT didn't test that.", "reaction_energy_eV": {"rev-vdW-DF2": -0.12, "r²SCAN+rVV10": -0.17, "optB88-vdW": -0.09, "RPBE": -0.15}}, {"step": "AlH2(N(CH3)3)* → AlH2* + N(CH3)3*", "times": "2", "rev-vdW-DF2": [0.47, 1.14, 2.0, 4.0, 5.5], "r²SCAN+rVV10": [0.56, 1.31, 0.2, 2.5, 4.2], "optB88-vdW": [0.43, 1.08, 2.6, 4.5, 5.9], "RPBE": [0.78, 1.16, 1.7, 3.8, 5.3], "bonds_at_the_saddle": "Al–N 3.23 Å", "log10_prefactor": 14.0}, {"step": "N(CH3)3* → CH3N(CH2)CH3* + H*", "times": "2", "rev-vdW-DF2": [-0.84, 0.56, 8.0, 8.8, 9.4], "r²SCAN+rVV10": [-1.06, 0.55, 8.1, 8.9, 9.4], "optB88-vdW": [-0.69, 0.66, 7.0, 8.0, 8.6], "RPBE": [-0.64, 0.7, 6.5, 7.6, 8.3], "bonds_at_the_saddle": "C–H 1.47 Å", "log10_prefactor": 13.7}, {"step": "CH3N(CH2)CH3* → CH3N(CH)CH3* + H*", "times": "2", "rev-vdW-DF2": [-0.5, 0.51, 9.1, 9.8, 10.3], "r²SCAN+rVV10": [-0.6, 0.52, 9.0, 9.7, 10.2], "optB88-vdW": [-0.43, 0.59, 8.3, 9.2, 9.8], "RPBE": [-0.47, 0.56, 8.6, 9.4, 10.0], "bonds_at_the_saddle": "C–H 1.62 Å", "log10_prefactor": 14.3}, {"step": "CH3N(CH)CH3* → CH3N(C)CH3* + H*", "times": "2", "rev-vdW-DF2": [-0.59, 0.39, 10.2, 10.8, 11.2], "r²SCAN+rVV10": [-0.7, 0.4, 10.1, 10.7, 11.1], "optB88-vdW": [-0.57, 0.4, 10.0, 10.6, 11.1], "RPBE": [-0.64, 0.36, 10.4, 11.0, 11.4], "bonds_at_the_saddle": "C–H 1.65 Å", "log10_prefactor": 14.2}, {"step": "CH3N(C)CH3* → CH3N(C)CH2* + H*", "times": "2", "rev-vdW-DF2": [-0.36, 0.69, 6.8, 7.8, 8.5], "r²SCAN+rVV10": [-0.45, 0.69, 6.7, 7.8, 8.5], "optB88-vdW": [-0.32, 0.77, 5.8, 7.0, 7.9], "RPBE": [-0.26, 0.79, 5.6, 6.9, 7.7], "bonds_at_the_saddle": "C–H 1.47 Å", "log10_prefactor": 13.8}, {"step": "CH3N(C)CH2* → CH3N(C)CH* + H*", "times": "2", "rev-vdW-DF2": [-0.45, 0.45, 9.7, 10.3, 10.8], "r²SCAN+rVV10": [-0.63, 0.37, 10.6, 11.1, 11.4], "optB88-vdW": [-0.35, 0.58, 8.3, 9.1, 9.8], "RPBE": [-0.4, 0.54, 8.8, 9.6, 10.1], "bonds_at_the_saddle": "C–H 1.53 Å", "log10_prefactor": 14.3}, {"step": "CH3N(C)CH* → CH3NC* + CH*", "times": "2", "rev-vdW-DF2": [-1.41, 0.52, 8.7, 9.5, 10.1], "r²SCAN+rVV10": [-1.72, 0.54, 8.5, 9.4, 10.0], "optB88-vdW": [-1.38, 0.53, 8.6, 9.4, 10.1], "RPBE": [-1.43, 0.52, 8.6, 9.5, 10.1], "bonds_at_the_saddle": "N–C 1.88 Å", "log10_prefactor": 14.1}, {"step": "CH3NC* → CH2NC* + H*", "times": "2", "rev-vdW-DF2": [0.0, 0.89, 4.3, 5.7, 6.7], "r²SCAN+rVV10": [-0.05, 0.97, 3.5, 5.0, 6.1], "optB88-vdW": [0.07, 0.95, 3.7, 5.2, 6.3], "RPBE": [0.15, 0.99, 3.2, 4.8, 5.9], "bonds_at_the_saddle": "C–H 1.51 Å", "log10_prefactor": 13.5}, {"step": "CH2NC* → CN* + CH2*", "times": "2", "rev-vdW-DF2": [-1.42, 0.57, 8.0, 8.9, 9.6], "r²SCAN+rVV10": [-1.67, 0.59, 7.8, 8.8, 9.5], "optB88-vdW": [-1.37, 0.58, 8.0, 8.9, 9.6], "RPBE": [-1.4, 0.6, 7.7, 8.7, 9.4], "bonds_at_the_saddle": "N–C 1.91 Å", "log10_prefactor": 14.0}, {"step": "CH2* → CH* + H*", "times": "2", "values": "as above"}, {"step": "AlH2* + H* → AlH3*", "times": "2", "rev-vdW-DF2": [0.17, 0.2, 10.9, 11.2, 11.5], "r²SCAN+rVV10": [0.23, 0.25, 10.4, 10.8, 11.2], "optB88-vdW": [0.14, 0.18, 11.1, 11.4, 11.7], "RPBE": [0.17, 0.21, 10.8, 11.2, 11.4], "bonds_at_the_saddle": "Al–H 1.93 Å", "log10_prefactor": 13.0}, {"step": "AlH3* → AlH3(g)", "times": "2", "rev-vdW-DF2": [3.49, 3.49, -20.2, -14.0, -9.6], "r²SCAN+rVV10": [3.96, 3.96, -25.2, -18.1, -13.1], "optB88-vdW": [3.36, 3.36, -18.8, -12.8, -8.6], "RPBE": [3.05, 3.05, -15.6, -10.1, -6.3], "log10_prefactor": 16.7}, {"step": "CN* + H* → HCN*", "times": "2", "values": "as above"}, {"step": "HCN* → CH* + N*", "times": "2", "rev-vdW-DF2": [-0.8, 0.97, 3.3, 5.0, 6.3], "r²SCAN+rVV10": [-0.92, 1.04, 2.6, 4.5, 5.8], "optB88-vdW": [-0.84, 0.92, 3.9, 5.5, 6.7], "RPBE": [-0.83, 0.98, 3.2, 5.0, 6.2], "bonds_at_the_saddle": "C–N 2.00 Å", "log10_prefactor": 13.6}, {"step": "2 CH* → C2H2*", "times": "3", "rev-vdW-DF2": [0.2, 1.28, -1.0, 1.4, 3.1], "r²SCAN+rVV10": [0.34, 1.43, -2.7, 0.0, 1.9], "optB88-vdW": [0.21, 1.29, -1.2, 1.3, 3.0], "RPBE": [0.24, 1.33, -1.6, 0.9, 2.7], "bonds_at_the_saddle": "C–C 1.97 Å", "log10_prefactor": 12.6}, {"step": "C2H2* → CHC* + H*", "times": "3", "rev-vdW-DF2": [-0.01, 1.15, 2.6, 4.5, 5.9], "r²SCAN+rVV10": [-0.11, 1.22, 1.9, 3.9, 5.4], "optB88-vdW": [0.02, 1.18, 2.2, 4.2, 5.6], "RPBE": [0.02, 1.21, 1.9, 3.9, 5.4], "bonds_at_the_saddle": "C–H 1.66 Å", "log10_prefactor": 14.6}, {"step": "CHC* + H* → CH2C*", "times": "3", "rev-vdW-DF2": [1.12, 1.29, -1.2, 1.3, 3.0], "r²SCAN+rVV10": [1.32, 1.43, -2.7, 0.1, 2.0], "optB88-vdW": [1.05, 1.29, -1.1, 1.3, 3.1], "RPBE": [1.09, 1.3, -1.3, 1.2, 2.9], "bonds_at_the_saddle": "C–H 1.24 Å", "log10_prefactor": 12.6}, {"step": "CH2C* + H* → CH3C*", "times": "3", "rev-vdW-DF2": [0.08, 0.66, 5.8, 7.1, 8.1], "r²SCAN+rVV10": [0.2, 0.79, 4.4, 5.9, 7.1], "optB88-vdW": [-0.02, 0.62, 6.2, 7.4, 8.3], "RPBE": [-0.13, 0.6, 6.5, 7.7, 8.5], "bonds_at_the_saddle": "C–H 1.57 Å", "log10_prefactor": 12.9}, {"step": "CH3C* + H* → CH3CH*", "times": "3", "rev-vdW-DF2": [0.93, 1.06, 1.4, 3.3, 4.6], "r²SCAN+rVV10": [1.07, 1.16, 0.0, 2.1, 3.6], "optB88-vdW": [0.95, 1.08, 1.1, 3.1, 4.4], "RPBE": [1.07, 1.07, -0.1, 2.1, 3.6], "bonds_at_the_saddle": "C–H 1.41 Å", "log10_prefactor": 12.6}, {"step": "CH3CH* + H* → C2H5*", "times": "3", "rev-vdW-DF2": [0.49, 0.93, 3.3, 5.1, 6.3], "r²SCAN+rVV10": [0.58, 1.04, 2.2, 4.1, 5.5], "optB88-vdW": [0.45, 0.93, 3.3, 5.1, 6.3], "RPBE": [0.44, 0.94, 3.2, 5.0, 6.3], "bonds_at_the_saddle": "C–H 1.64 Å", "log10_prefactor": 13.3}, {"step": "C2H5* + H* → C2H6*", "times": "3", "rev-vdW-DF2": [0.8, 1.42, -1.4, 1.4, 3.4], "r²SCAN+rVV10": [1.1, 1.7, -4.3, -1.0, 1.3], "optB88-vdW": [0.59, 1.3, 0.0, 2.5, 4.3], "RPBE": [0.37, 1.22, 0.8, 3.2, 4.9], "bonds_at_the_saddle": "C–H 1.53 Å", "log10_prefactor": 13.9}, {"step": "C2H6* → C2H6(g)", "times": "3", "rev-vdW-DF2": [0.25, 0.25, 11.8, 12.1, 12.3], "r²SCAN+rVV10": [0.32, 0.32, 11.0, 11.5, 11.8], "optB88-vdW": [0.29, 0.29, 11.3, 11.7, 12.0], "RPBE": [-0.21, 0.0, 13.0, 13.1, 13.1], "log10_prefactor": 14.3}]}]}, "competing_reactions": {"fastest_steps_of_each_reactant_and_ligand": {"W((CH3)3CN)2(N(CH3)2)2*": [{"step": "W((CH3)3CN)2(N(CH3)2)2* → W((CH3)3CN)2(N(CH3)2)* + N(CH3)2*", "values": "as above"}, {"step": "W((CH3)3CN)2(N(CH3)2)2* → W(CH3C(CH2)(CH3)N)((CH3)3CN)(N(CH3)2)2* + H*", "rev-vdW-DF2": [-0.68, 0.55, 8.5, 9.3, 9.8], "r²SCAN+rVV10": [-0.81, 0.58, 8.1, 9.0, 9.6], "optB88-vdW": [-0.56, 0.64, 7.5, 8.5, 9.2], "RPBE": [-0.55, 0.68, 7.1, 8.2, 8.9], "bonds_at_the_saddle": "C–H 1.51 Å", "log10_prefactor": 14.1}, {"step": "W((CH3)3CN)2(N(CH3)2)2* → W((CH3)3CN)2(CH3NCH2)(N(CH3)2)* + H*", "rev-vdW-DF2": [-1.07, 0.54, 8.3, 9.1, 9.7], "r²SCAN+rVV10": [-1.29, 0.51, 8.5, 9.3, 9.8], "optB88-vdW": [-0.92, 0.7, 6.6, 7.7, 8.5], "RPBE": [-1.03, 0.88, 4.7, 6.1, 7.1], "bonds_at_the_saddle": "C–H 1.54 Å", "log10_prefactor": 13.8}, {"step": "W((CH3)3CN)2(N(CH3)2)2* → W((CH3)3CN)2(N(CH3)2)2(g)", "rev-vdW-DF2": [4.58, 4.58, -25.4, -16.9, -10.9], "r²SCAN+rVV10": [5.2, 5.2, -32.0, -22.3, -15.5], "optB88-vdW": [4.61, 4.61, -25.8, -17.2, -11.1], "RPBE": [0.61, 0.61, 13.0, 13.1, 13.1], "log10_prefactor": 23.4}], "AlH3(N(CH3)3)*": [{"step": "AlH3(N(CH3)3)* → AlH2(N(CH3)3)* + H*", "rev-vdW-DF2": [-0.12, 0.09, 12.4, 12.6, 12.7], "r²SCAN+rVV10": [-0.17, 0.09, 12.5, 12.6, 12.7], "optB88-vdW": [-0.09, 0.11, 12.2, 12.4, 12.5], "RPBE": [-0.15, 0.1, 12.3, 12.5, 12.6], "bonds_at_the_saddle": "Al–H 2.06 Å", "log10_prefactor": 13.4}, {"step": "AlH3(N(CH3)3)* → AlH3* + N(CH3)3*", "rev-vdW-DF2": [0.52, 1.43, -1.2, 1.3, 3.1], "r²SCAN+rVV10": [0.62, 1.56, -2.6, 0.2, 2.1], "optB88-vdW": [0.48, 1.43, -1.2, 1.3, 3.1], "RPBE": [0.79, 1.56, -2.5, 0.2, 2.1], "bonds_at_the_saddle": "Al–N 3.14 Å", "log10_prefactor": 13.9}, {"step": "AlH3(N(CH3)3)* → AlH3(N(CH3)3)(g)", "rev-vdW-DF2": [3.84, 3.84, -22.2, -15.3, -10.5], "r²SCAN+rVV10": [4.42, 4.42, -28.4, -20.4, -14.8], "optB88-vdW": [3.68, 3.68, -20.6, -14.0, -9.3], "RPBE": [2.93, 2.93, -12.6, -7.3, -3.7], "log10_prefactor": 18.4}], "(CH3)3CN*": [{"step": "(CH3)3CN* → CH3C(CH2)(CH3)N* + H*", "rev-vdW-DF2": [-0.32, 0.85, 5.2, 6.5, 7.4], "r²SCAN+rVV10": [-0.48, 0.87, 5.0, 6.4, 7.3], "optB88-vdW": [-0.18, 0.95, 4.1, 5.6, 6.7], "RPBE": [-0.12, 0.98, 3.8, 5.3, 6.4], "bonds_at_the_saddle": "C–H 1.56 Å", "log10_prefactor": 14.0}], "N(CH3)2*": [{"step": "N(CH3)2* → CH3NCH2* + H*", "values": "as above"}], "N(CH3)3*": [{"step": "N(CH3)3* → CH3N(CH2)CH3* + H*", "values": "as above"}, {"step": "N(CH3)3* → N(CH3)3(g)", "rev-vdW-DF2": [1.23, 1.23, 4.6, 6.7, 8.1], "r²SCAN+rVV10": [1.43, 1.43, 2.5, 5.0, 6.7], "optB88-vdW": [1.28, 1.28, 4.1, 6.3, 7.8], "RPBE": [0.17, 0.17, 13.0, 13.1, 13.1], "log10_prefactor": 17.5}]}, "the_precursor_alone": {"about": "One dose and purge of the precursor on the clean face at 400 °C, in rev-vdW-DF2's simulation.", "gases_given_off_less_taken_up_per_nm2": {"H2(g)": 11, "W((CH3)3CN)2(N(CH3)2)2(g)": -0.76, "N2(g)": 0.04, "CH3C(CH2)CH3(g)": 0.0084}, "left_on_each_nm2": {"C2*": 4.5, "N*": 2.9, "C*": 0.061}, "one_of_its_routes": "W((CH3)3CN)2(N(CH3)2)2(g) → W(s) + 15 H2(g) + 6 C2* + 4 N*", "steps": [{"step": "W((CH3)3CN)2(N(CH3)2)2(g) → W((CH3)3CN)2(N(CH3)2)2*", "values": "as above"}, {"step": "W((CH3)3CN)2(N(CH3)2)2* → W((CH3)3CN)2(N(CH3)2)* + N(CH3)2*", "values": "as above"}, {"step": "W((CH3)3CN)2(N(CH3)2)* → W((CH3)3CN)2* + N(CH3)2*", "values": "as above"}, {"step": "W((CH3)3CN)2* → W(CH3C(CH2)(CH3)N)((CH3)3CN)* + H*", "values": "as above"}, {"step": "W(CH3C(CH2)(CH3)N)((CH3)3CN)* → W((CH3)3CN)* + CH3C(CH2)(CH3)N*", "values": "as above"}, {"step": "W((CH3)3CN)* → W(CH3C(CH2)(CH3)N)* + H*", "values": "as above"}, {"step": "W(CH3C(CH2)(CH3)N)* → W* + CH3C(CH2)(CH3)N*", "values": "as above"}, {"step": "CH3C(CH2)(CH3)N* → CH3C(CH3)N* + CH2*", "times": "2", "values": "as above"}, {"step": "CH3C(CH3)N* → CH3C(CH2)N* + H*", "times": "2", "values": "as above"}, {"step": "CH3C(CH2)N* → CH3C(CH)N* + H*", "times": "2", "values": "as above"}, {"step": "CH3C(CH)N* → CH3CN* + CH*", "times": "2", "values": "as above"}, {"step": "N(CH3)2* → CH3NCH2* + H*", "times": "2", "values": "as above"}, {"step": "CH3NCH2* → CH3NCH* + H*", "times": "2", "rev-vdW-DF2": [-0.7, 0.27, 11.2, 11.6, 11.9], "r²SCAN+rVV10": [-0.89, 0.28, 11.1, 11.5, 11.8], "optB88-vdW": [-0.64, 0.3, 11.0, 11.4, 11.7], "RPBE": [-0.67, 0.29, 11.0, 11.4, 11.7], "bonds_at_the_saddle": "C–H 1.63 Å", "log10_prefactor": 14.0}, {"step": "CH3NCH* → CH3N* + CH*", "times": "2", "rev-vdW-DF2": [-1.26, 0.59, 7.2, 8.2, 8.9], "r²SCAN+rVV10": [-1.36, 0.69, 6.2, 7.4, 8.2], "optB88-vdW": [-1.29, 0.53, 7.8, 8.7, 9.4], "RPBE": [-1.3, 0.57, 7.4, 8.4, 9.1], "bonds_at_the_saddle": "C–N 2.00 Å", "log10_prefactor": 13.4}, {"step": "CH3CN* → CH2CN* + H*", "times": "2", "values": "as above"}, {"step": "CH2CN* → CHCN* + H*", "times": "2", "values": "as above"}, {"step": "CHCN* → CN* + CH*", "times": "2", "values": "as above"}, {"step": "CH3N* → CH2N* + H*", "times": "2", "rev-vdW-DF2": [-0.19, 0.52, 8.1, 8.8, 9.3], "r²SCAN+rVV10": [-0.3, 0.49, 8.4, 9.1, 9.6], "optB88-vdW": [-0.13, 0.6, 7.2, 8.1, 8.7], "RPBE": [-0.11, 0.62, 7.0, 7.9, 8.6], "bonds_at_the_saddle": "C–H 1.56 Å", "log10_prefactor": 13.4}, {"step": "CH2N* → HCN* + H*", "times": "2", "rev-vdW-DF2": [-0.84, 0.38, 10.5, 10.9, 11.3], "r²SCAN+rVV10": [-1.12, 0.27, 11.6, 11.9, 12.1], "optB88-vdW": [-0.72, 0.49, 9.3, 10.0, 10.5], "RPBE": [-0.79, 0.45, 9.7, 10.3, 10.7], "bonds_at_the_saddle": "C–H 1.45 Å", "log10_prefactor": 14.3}, {"step": "HCN* → CH* + N*", "times": "2", "values": "as above"}, {"step": "CN* → C* + N*", "times": "2", "rev-vdW-DF2": [-0.63, 1.5, -2.3, 0.4, 2.3], "r²SCAN+rVV10": [-0.75, 1.57, -3.1, -0.3, 1.8], "optB88-vdW": [-0.63, 1.48, -2.1, 0.6, 2.5], "RPBE": [-0.54, 1.49, -2.2, 0.5, 2.4], "bonds_at_the_saddle": "C–N 1.85 Å", "log10_prefactor": 13.6}, {"step": "CH2* → CH* + H*", "times": "2", "values": "as above"}, {"step": "CH* → C* + H*", "times": "10", "values": "as above"}, {"step": "2 C* → C2*", "times": "6", "rev-vdW-DF2": [-0.17, 1.71, -4.8, -1.7, 0.5], "r²SCAN+rVV10": [-0.07, 1.87, -6.5, -3.1, -0.7], "optB88-vdW": [-0.24, 1.65, -4.1, -1.1, 1.0], "RPBE": [-0.37, 1.5, -2.5, 0.2, 2.2], "bonds_at_the_saddle": "C–C 2.04 Å", "log10_prefactor": 13.4}, {"step": "2 H* → H2*", "times": "15", "rev-vdW-DF2": [1.03, 1.07, 2.5, 4.6, 6.0], "r²SCAN+rVV10": [1.21, 1.23, 0.6, 3.0, 4.8], "optB88-vdW": [1.0, 1.05, 2.8, 4.7, 6.1], "RPBE": [1.01, 1.06, 2.7, 4.7, 6.1], "bonds_at_the_saddle": "H–H 1.05 Å", "log10_prefactor": 14.0}, {"step": "H2* → H2(g)", "times": "15", "rev-vdW-DF2": [0.43, 0.43, 10.3, 11.0, 11.5], "r²SCAN+rVV10": [0.58, 0.58, 8.8, 9.7, 10.4], "optB88-vdW": [0.37, 0.37, 11.0, 11.5, 11.9], "RPBE": [0.25, 0.25, 12.2, 12.6, 12.8], "log10_prefactor": 14.8}, {"step": "W* → W(s)", "values": "as above"}]}, "by_thermodynamics": {"about": "Each reactant's most favourable overall reaction by itself or with the film, whatever its rate, among the calculated solids and this network's gases, by rev-vdW-DF2's free energy at 300 °C.", "W((CH3)3CN)2(N(CH3)2)2": {"reaction": "19 W(s) + W((CH3)3CN)2(N(CH3)2)2(g) → 4 W2N(s) + 12 WC(s) + 15 H2(g)", "electronic energy, and free energy at 200, 300 and 400 °C with each gas at 1 bar, in eV": {"rev-vdW-DF2": [-3.32, -14.01, -15.5, -17.01], "r²SCAN+rVV10": [-1.7, -12.39, -13.88, -15.39], "optB88-vdW": [-2.78, -13.46, -14.96, -16.47], "RPBE": [2.72, -7.97, -9.46, -10.97]}, "agreement": "The functionals agree on the sign at 300 °C, where they differ by up to 6.04 eV, or 45% of its mean size."}, "AlH3(N(CH3)3)": {"reaction": "3 W(s) + AlH3(N(CH3)3)(g) → AlN(s) + 3 WC(s) + 6 H2(g)", "electronic energy, and free energy at 200, 300 and 400 °C with each gas at 1 bar, in eV": {"rev-vdW-DF2": [-3.21, -6.76, -7.28, -7.81], "r²SCAN+rVV10": [-3.03, -6.58, -7.1, -7.63], "optB88-vdW": [-3.17, -6.72, -7.24, -7.77], "RPBE": [-1.87, -5.41, -5.94, -6.47]}, "agreement": "The functionals agree on the sign at 300 °C, where they differ by up to 1.34 eV, or 19% of its mean size."}}, "decomposition_in_the_gas": {"method": "Single points in Gaussian bases in our DFT code, on PBE0-D3(BJ) structures, for the single steps that a search with the learned potential OrbMol-v2 found likeliest. Saddles have transition-state theory's rates, and bonds that break without one a ceiling, from rejoining at every collision. The rates are for 10 Pa of the vapour in 100 Pa of N2, and are forward ones alone, so less is lost where the products rejoin. Surfaces, chains and routes of several steps aren't counted, and can be far faster. Against 5 measured rates of silanes' and aluminium alkyls' eliminations at high pressure, the rates were off by a mean factor of 18.1 in ωB97M-V, 19.8 in PBE0-D3(BJ) and 86.0 in r²SCAN-D4. As free-energy barriers, in ωB97M-V, 8 differences between them of over 0.2 eV (0.68 on average) were 29% off, and 100% had the right sign. So ωB97M-V missed our pass mark (tenfold, with differences under 50% off and 85% right in sign). No transition metal's rate was checked, nor the slowing at low pressure. These rates aren't in the simulation.", "W((CH3)3CN)2(N(CH3)2)2": {"fastest_at_400_°C": "W((CH3)3CN)2(N(CH3)2)2 → W((CH3)3CN)2(CH3NCH2) + HN(CH3)2", "log10 of the calculated channels' forward rate per second at 200, 300 and 400 °C": {"ωB97M-V": [-10.3, -5.3, -1.9], "PBE0-D3(BJ)": [-10.3, -5.1, -1.4], "r²SCAN-D4": [-8.5, -3.5, -0.1], "ωB97M(2)": [-10.2, -5.3, -1.8]}}, "AlH3(N(CH3)3)": {"fastest_at_400_°C": "AlH3(N(CH3)3) → AlH3 + N(CH3)3", "log10 of a ceiling on the calculated channels' forward rate per second at 200, 300 and 400 °C": {"ωB97M-V": [2.3, 4.2, 5.3], "PBE0-D3(BJ)": [2.3, 4.2, 5.3], "r²SCAN-D4": [2.0, 4.1, 5.2], "ωB97M(2)": [2.2, 4.2, 5.3], "CCSD(T)": [2.1, 4.1, 5.3]}}}}, "simulated_growth": {"about": "Simulated every 25 °C. Growth is the metal's atoms a nm² in the last cycle, and counts from 0.15. It's unlimited, as in chemical vapour deposition, if it's over 30 or if a dose of the precursor by itself still deposits over a quarter as much after 200 to 1,900 s of it, on the shared steps, which lack any traps or routes that this cycle's add. That deposit may then still be changing, by tenfold or more. What one reactant deposits otherwise is named at about that share, and etching is a net loss of the metal. Such rates assume an endless supply of gas. Self-limited growth needn't be saturated, since the cycle may clear the residues that stop a reactant by itself. A window is where growth is self-limited, the metal's share of the deposit is within 9 at.% of the film's, the precursor doesn't go on depositing with its residues, and no foreign solid is named. One is named only if it's favoured at the end of every dose (in unlimited growth, of the precursor's), among the elements and the incomplete set of compounds, nearly all binary, that were calculated. The face also has to hold over one atom a nm² of each of its foreign elements, even if only in whole ligands, so a solid may be favoured within a window too. Of several, the one that gains most for each of its atoms is named, though another may be more stable. All four functionals put every checked deposition from a halide, a carbonyl or RuO4 too far uphill, by about half of its enthalpy's mean size, so a lack of growth, or etching, may be false even where they agree.", "doubt": "The precursor's carbon has no sink in the model's main runs, so any that stays shuts the face, and limits the growth by assumption. A lack of deposition by the precursor alone, or a window's upper end, is therefore no sign that it's stable. In the other limit, if its carbon can also become graphite with no barrier, which may be too easy, the precursor alone first goes on depositing at 450 °C in rev-vdW-DF2. Only bare C atoms and chains become graphite, so any other fragments can jam the face, and delay that by over 100 K.", "rev-vdW-DF2": {"outcomes": {"50 °C": "no growth of W, with solid AlN favoured; the co-reactant by itself, from the clean face, goes on depositing its own metal", "75 to 450 °C": "the cycles deposit an excess of the co-reactant's metal, with solid AlN favoured; the co-reactant by itself, from the clean face, goes on depositing its own metal", "475 to 650 °C": "the cycles deposit an excess of the co-reactant's metal, with solid WC favoured; the co-reactant by itself, from the clean face, goes on depositing its own metal"}, "°C": [100, 150, 200, 250, 300, 350, 400], "W in a cycle": [0, 0, 0, 0, 0, 0, 0], "Al in a cycle": [12, 400, 8000, 64000, 650000, 7500000, 11000000], "W from the precursor alone, with no sink for its carbon": [0, 0, 0, 0, 0, 0, 0], "W from the precursor alone, if its residues can form solids, and its carbon graphite, with no barrier": [0, 0, 0, 0, 0, 0, 0.022], "atoms from AlH3(N(CH3)3) alone, in one dose after a long exposure of the clean face": [31, 1400, 23000, 180000, 1300000, 8500000, 11000000], "still_changing_in_the_last_cycle": "175 and 300 to 350 °C", "C left in broken ligands by its first dose": [12, 12, 11, 10, 10, 9.5, 9.0], "at_50_°C_where_the_cycles_give_no_growth": {"left_on_each_nm2": {"Al*": 14, "H*": 14, "Al(N(CH3)3)*": 2.3, "C2H2*": 2.2}, "most_limiting_step": "W(CH3NCH2)(N(CH3)2)* → W(N(CH3)2)* + CH3NCH2*, in the dose and purge of AlH3(N(CH3)3). Its barrier on the bare face is 1.16 eV. Made ten times faster both ways, it raises the growth a few cycles later from 1.6e-06 to 1.6e-05, the most of 29 tried that pile up no residue. Over the last 20 of 200 more cycles the mean growth is 1.4e-05 with that haste, and 1.7e-06 without."}}, "r²SCAN+rVV10": {"outcomes": {"50 to 75 °C": "no growth of W, with solid AlN favoured", "100 to 125 °C": "no growth of W, with solid AlN favoured; the co-reactant by itself, from the clean face, goes on depositing its own metal", "150 to 425 °C": "the cycles deposit an excess of the co-reactant's metal, with solid AlN favoured; the co-reactant by itself, from the clean face, goes on depositing its own metal", "450 °C": "the cycles deposit an excess of the co-reactant's metal, with solid WC favoured; the co-reactant by itself, from the clean face, goes on depositing its own metal", "475 to 575 °C": "the cycles deposit an excess of the co-reactant's metal, with solid AlN favoured; the co-reactant by itself, from the clean face, goes on depositing its own metal", "600 to 650 °C": "the cycles deposit an excess of the co-reactant's metal, with solid WC favoured; the co-reactant by itself, from the clean face, goes on depositing its own metal"}, "°C": [100, 150, 200, 250, 300, 350, 400], "W in a cycle": [0, 0, 0, 0, 0, 0, 0], "Al in a cycle": [0.28, 4.7, 120, 1600, 14000, 190000, 1500000], "W from the precursor alone, with no sink for its carbon": [0, 0, 0, 0, 0, 0, 0], "W from the precursor alone, if its residues can form solids, and its carbon graphite, with no barrier": [0, 0, 0, 0, 0, 0, 0], "atoms from AlH3(N(CH3)3) alone, in one dose after a long exposure of the clean face": [0.28, 8.5, 300, 4400, 35000, 260000, 1600000], "still_changing_in_the_last_cycle": "325 to 375 °C", "C left in broken ligands by its first dose": [11, 12, 11, 10, 10, 9.8, 9.5], "at_125_°C_where_the_cycles_give_no_growth": {"left_on_each_nm2": {"Al*": 14, "H*": 13, "N*": 6.3, "C2*": 4.0}, "most_limiting_step": "Al(N(CH3)3)* → Al* + N(CH3)3*, in the dose and purge of AlH3(N(CH3)3). Its barrier on the bare face is 1.18 eV. Made ten times faster both ways, it raises the growth a few cycles later from 8.8e-05 to 0.00041, the most of 2 tried that pile up no residue. Over the last 20 of 200 more cycles the mean growth is 0.00026 with that haste, and 4e-05 without."}}, "optB88-vdW": {"outcomes": {"50 to 600 °C": "the cycles deposit an excess of the co-reactant's metal, with solid AlN favoured; the co-reactant by itself, from the clean face, goes on depositing its own metal", "625 °C": "the cycles deposit an excess of the co-reactant's metal, with solid C favoured; the co-reactant by itself, from the clean face, goes on depositing its own metal", "650 °C": "the cycles deposit an excess of the co-reactant's metal, with solid Al4C3 favoured; the co-reactant by itself, from the clean face, goes on depositing its own metal"}, "°C": [100, 150, 200, 250, 300, 350, 400], "W in a cycle": [0, 0, 0, 0, 0, 0, 0], "Al in a cycle": [20, 410, 5600, 44000, 850000, 10000000, 11000000], "W from the precursor alone, with no sink for its carbon": [0, 0, 0, 0, 0, 0, 0], "W from the precursor alone, if its residues can form solids, and its carbon graphite, with no barrier": [0, 0, 0, 0, 0, 0, 0.022], "atoms from AlH3(N(CH3)3) alone, in one dose after a long exposure of the clean face": [64, 2600, 41000, 280000, 1900000, 11000000, 11000000], "still_changing_in_the_last_cycle": "150 to 225 and 275 to 350 °C", "C left in broken ligands by its first dose": [9.0, 12, 11, 10, 9.8, 9.5, 8.8]}, "RPBE": {"outcomes": {"50 to 75 °C": "no growth of W, with solid AlN favoured", "100 °C": "no growth of W, with solid AlN favoured; the co-reactant by itself, from the clean face, goes on depositing its own metal", "125 to 350 °C": "the cycles deposit an excess of the co-reactant's metal, with solid AlN favoured; the co-reactant by itself, from the clean face, goes on depositing its own metal", "375 to 400 °C": "the cycles deposit an excess of the co-reactant's metal, with solid WAl5 favoured; the co-reactant by itself, from the clean face, goes on depositing its own metal", "425 °C": "the cycles deposit an excess of the co-reactant's metal, with solid WAl4 favoured; the co-reactant by itself, from the clean face, goes on depositing its own metal", "450 to 650 °C": "the cycles deposit an excess of the co-reactant's metal, with solid WC favoured; the co-reactant by itself, from the clean face, goes on depositing its own metal"}, "°C": [100, 150, 200, 250, 300, 350, 400], "W in a cycle": [0, 0, 0, 0, 0, 0, 0], "Al in a cycle": [0.95, 44, 1100, 14000, 110000, 710000, 3300000], "W from the precursor alone, with no sink for its carbon": [0, 0, 0, 0, 0, 0, 0], "W from the precursor alone, if its residues can form solids, and its carbon graphite, with no barrier": [0, 0, 0, 0, 0, 0, 0], "atoms from AlH3(N(CH3)3) alone, in one dose after a long exposure of the clean face": [1.0, 51, 1200, 14000, 110000, 730000, 3300000], "still_changing_in_the_last_cycle": "75 °C", "C left in broken ligands by its first dose": [1.1, 0.96, 1.1, 2.8, 2.0, 1.3, 0.81], "at_100_°C_where_the_cycles_give_no_growth": {"left_on_each_nm2": {"Al*": 14, "H*": 4.7, "Al(N(CH3)3)*": 3.0, "CH*": 1.5}, "most_limiting_step": "W((CH3)3CN)2(N(CH3)2)* → W((CH3)3CN)2* + N(CH3)2*, in the dose and purge of AlH3(N(CH3)3). Its barrier on the bare face is 1.39 eV. Made ten times faster both ways, it raises the growth a few cycles later from 4.3e-05 to 0.00015, the most of 3 tried that pile up no residue. Over the last 20 of 200 more cycles the mean growth is 0.00039 with that haste, and 4.3e-05 without."}}, "rev-vdW-DF2, if every adsorbate crowds every other": {"50 to 275 °C": "no growth of W, with solid AlN favoured", "300 to 575 °C": "no growth of W, with solid C favoured", "600 to 650 °C": "no growth of W, with solid C favoured; the co-reactant by itself, from the clean face, goes on depositing its own metal"}}, "one_simulated_cycle": {"about": "Cycle 100 of rev-vdW-DF2's simulation at 400 °C, on each nm². Only the largest amounts are given.", "doses": [{"dose": "W((CH3)3CN)2(N(CH3)2)2", "gases_given_off_less_taken_up": {"H2(g)": 0.005}, "left_after_its_purge": {"Al*": 14, "C2*": 7.0, "N*": 2.6, "Al(N(CH3)3)*": 2.1}}, {"dose": "AlH3(N(CH3)3)", "gases_given_off_less_taken_up": {"H2(g)": 16000000, "AlH3(N(CH3)3)(g)": -11000000, "N(CH3)3(g)": 11000000, "N2(g)": 0.0065}, "left_after_its_purge": {"Al*": 14, "C2*": 7.0, "N*": 2.6, "Al(N(CH3)3)*": 2.1}}], "atoms_still_piling_up_in_each_cycle": {"H": 0.053, "C": 0.018, "Al": 0.006}}, "simulated_window_up_to_400_°C": {"rev-vdW-DF2": "none", "r²SCAN+rVV10": "none", "optB88-vdW": "none", "RPBE": "none", "agreement": "No functional has one.", "rev-vdW-DF2, if every adsorbate crowds every other": "none"}}